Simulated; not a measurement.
{"formula": "MoS2", "space_group": "P6_3/mmc", "property": "point defect", "of": {"defect": "As on S's site"}, "method": {"name": "HSE06 supercell at one k-point, with the atoms relaxed from where r²SCAN+rVV10 left them after a search in PBEsol, and corrected for its size, with r²SCAN+rVV10's changes of energy in a larger supercell of 114 atoms", "program": "VASP 6.6.1, with our DFT code for the band gap and the permittivities, and pydefect 0.10.1 for the correction", "known_error": "Only two deep acceptors' levels were checked, which were 0.06 and 0.13 eV deeper than measured; those tests had no larger supercell and no relaxation in the hybrid. This method failed a later check on impurities of many sorts, though it would have passed without the cases in Ge. It missed 11 of 52 measured levels, and we allowed at most a fifth. With each missed one put at a band edge, it was off by 17% of the gap on average, and a guess of mid-gap by 24%. That leaves out 54 more, which it hadn't settled or hadn't been run for. Of the 33 in hosts other than Ge it missed 2, and was off by 9%, against that guess's 24%."}, "notes": ["Charges from +1 to −1 were calculated, in a supercell of 54 atoms whose images lie 9.5 Å apart. There, at one mean-value k-point, away from Γ, VASP relaxed nine defect structures with PBEsol, and then, with r²SCAN+rVV10, the best at each charge that the defect held. A relaxation stops, often at its first step in the second functional, once it is predicted to gain under 4 meV more in the first or 8 meV in the second, and that gain is counted. One that runs out of steps may have up to 50 meV left. The size correction (after Kumagai and Oba) uses a static permittivity of 5.8 to 14.8 by axis.", "Only the nearest neighbours are listed, so longer bonds may be left out."], "caution": "Some of these results are doubtful; see the notes after them.", "values": {"host_band_gap_eV": 1.45, "stable_charges": [0, -1], "transition_levels": [{"charges": "0/-1", "above_valence_band_eV": null, "below_conduction_band_eV": null}]}, "structure": {"cell": {"a": 3.173, "c": 12.435}, "sites": [["Mo", "2c", "1/3", "2/3", 0.25], ["S", "4f", "1/3", "2/3", 0.6249]], "relaxed_in": "r²SCAN+rVV10", "starting_structure": "a measured one from the Crystallography Open Database"}, "ground_state": {"method": "r²SCAN+rVV10", "program": "our DFT code", "energy_above_hull_meV_per_atom": 0, "magnetic_order": "none"}, "notes_on_the_results": {"notes": ["VASP then relaxed the perfect cell and three of the defect's structures in HSE06, on the same lattice but without dispersion forces. The perfect cell's atoms moved by up to 0.02 Å, which gained 0.19 eV, and the defect's structures were given the same moves beforehand. The valence-band top is the perfect cell's highest level, moved by r²SCAN's step from its k-point to the true top. The gap of 1.45 eV is HSE06's by our DFT code on r²SCAN's structure, less the 0.02 eV by which relaxing narrowed it at the cell's k-point.", "A carrier is widely spread in the hybrid. In so small a cell its exchange with itself and the size correction then make its level too deep, so that isn't settled. In our tests such acceptors came out 0.15 to 0.35 eV deeper than measured.", "With r²SCAN+rVV10, VASP also relaxed the states that are stable or nearly so in a larger supercell, of 114 atoms whose images lie 13.8 Å apart, and corrected them likewise. That changed their energies by +0.03 eV at +1, 0.00 eV at 0 and −0.04 eV at −1. HSE06 wasn't run in that cell, and its energies at those charges are given the same changes.", "As the Fermi level rises through the gap, the defect's charge goes from 0 to −1. (0/−1) isn't settled, and came out 0.15 eV above the valence-band top and 1.30 eV below the conduction-band bottom. No positive state was found to be stable in the gap (though the crossing (+1/0) lies only 0.11 eV inside the valence band).", "Counting from the valence-band top, the study from r²SCAN+rVV10's energies, in HSE06's gap of 1.47 eV on r²SCAN's structure, has (0/−1) shallow, about 0.086 eV from the valence-band top by a hydrogen-like model.", "At a charge of −1, it has 3 Mo at 2.54 Å, where S had 3 Mo at 2.39 Å. At a charge of 0, with one unpaired electron, it has 3 Mo at 2.53 Å, where S had 3 Mo at 2.39 Å.", "The defect's own relaxation in HSE06 gained 0.00 eV at +1, 0.00 eV at 0 and 0.00 eV at −1. At a charge of 0 a carrier has a wide orbital, which in so small a cell gains up to 0.13 eV too much by exchange with itself, so it may be bound that much less.", "The following capture's numbers are only for information, and aren't settled, since its level isn't. At a charge of 0 the defect can capture an electron from the conduction-band bottom, which frees 1.30 eV. The atoms then move, by 0.4 amu^½ Å in mass-weighted distance, and give 0.01 eV to phonons, so the emission peaks at 1.29 eV. They relax too little within the cell for the phonons' energy to be told from noise, but by a classical estimate the band is 0.06 eV wide at half its height at 300 K. The two states' parabolas cross 39.5 eV up, which is the classical barrier to capture without light. Any error in HSE06's gap passes into these energies.", "The functionals r²SCAN+rVV10, HSE06 and DD-RSH-CAM agree that this defect can turn negative (an acceptor level), and that it is stable at a charge of 0 and −1. A level counts here however deep it is, and needn't dope the crystal. No level has a value in two of them. These results aren't independent: each hybrid starts from r²SCAN+rVV10's structures and spins and tries no other charge, and r²SCAN+rVV10 takes HSE06's band edges.", "The remaining notes are on the crystal's structure and ground state.", "At its size, the gap in r²SCAN+rVV10 is typically 20 to 40% too narrow, by our tests, and can be under half the real one."]}, "run_times": {"this_property": ["Our DFT code, r²SCAN single point, 2 runs (6 atoms): 4 s (98 k-points) and 9 s (432 k-points) on 4 vCPUs (Intel Xeon).", "Our DFT code, r²SCAN single point with band energies, 4 runs (6 atoms): from 7 s (98 k-points, bands at 8 k-points) to 11 s (98 k-points, bands at 79 k-points) on 4 vCPUs (Intel Xeon), summing to 34 s.", "Our DFT code, HSE06 single point with band energies (6 atoms, 243 k-points, bands at 4 k-points): 47 s on 16 vCPUs (Intel Xeon).", "Our DFT code, r²SCAN DFPT Γ-point phonons, permittivity and Born charges with their ground state (6 atoms, 243 k-points, further k-points of its own for the field's response): 12 s on 16 vCPUs (Intel Xeon).", "pydefect, finite-size charge corrections, 15 runs: 2 to 3 s each on 4 vCPUs (AMD EPYC), summing to 35 s.", "Its runs, timed or not, include those on the perfect crystal, and the semilocal search for the defect's structures."]}}